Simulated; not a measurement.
{"pair": "Be–Zn", "atomic_numbers": [4, 30], "series": ["Short-range repulsion between Be and another atom", "Short-range repulsion between Zn and another atom"], "about": "The energy of two neutral atoms as they're pushed together, over that of the separate atoms in the same method. It sets how an ion scatters and slows in plasma etching, sputtering and implantation. Each value is that of the lowest electronic state found with the nuclei at rest. A real collision can be too fast to stay in that state, and can eject electrons, and in a solid the neighbours change the last few eV.", "method": "All-electron calculations in PySCF, spin-unrestricted, with scalar relativity (spin-free X2C), Gaussian nuclei, density fitting and no spin–orbit coupling. The basis is Dyall's uncontracted all-electron triple-zeta one, to which we added even-tempered diffuse functions, and d and f functions in its gaps. It has no counterpoise correction. Of the functionals, r²SCAN is the main one, and only ωB97M-V has a term for dispersion.", "search": "At each distance r²SCAN searched the spins and the numbers of filled σ, π, δ and φ orbitals, in the like double-zeta basis, with real orbitals and the symmetry C2v. It moved one electron at a time, tried the neighbouring distances' configurations and orbitals, and tried opposite spins on the two atoms. The other methods ranked up to twelve of its configurations within 2 eV of its lowest, in that basis. Its own lowest few and each of theirs were then run in the triple-zeta basis, where each method gives its lowest. They all start from r²SCAN's orbitals, so they can miss a state that it puts higher or lacks, as where Hartree–Fock would part the two spins further, or slide into another of the same symmetry. No solution's stability was tested, so one may be a saddle point, and too high. For each free atom, up to eight within 2 eV were run in every method. A d-block atom was also run from every high-spin filling of its s and d orbitals, and of their hybrids. Under about 100 eV, Hartree–Fock then made a like search of its own for the pair, and gives the lower of its two results. MP2 and CCSD(T) weren't run on that search's states.", "correlated_methods": "CCSD(T) is unrestricted MP2 in the triple-zeta basis, plus the difference between CCSD(T) and MP2 in the double-zeta one, without its highest empty orbitals. For the pair it's the lowest over the configurations that are lowest in r²SCAN, ωB97M-V or MP2. A run with an amplitude over 0.6 has broken down, and isn't counted, for the pair or for an atom. CCSD(T) also needs the same Hartree–Fock determinant in both bases. So under 100 eV it isn't given where a jump in the difference between their MP2 correlation energies suggests otherwise, as at about 0.2% of points. MP2 and CCSD(T) correlate all 34 electrons.", "formulas": "ZBL, Kr–C and Molière aren't calculations of this pair. They're the general screened Coulomb formulas that simulators of sputtering and implantation use, with the last two on Firsov's screening length, as in SDTrimSP's manual (Mutzke et al., report IPP 2019-02).", "numerical_checks": "A sample of 89 pairs was searched again, about twice as widely. Atoms with open d shells are the hardest to search, and there is one such atom in 39 of those pairs, and two in 14. Of the sample's 1845 distances, the second search was over 0.05 eV lower at 5 (at worst by 0.08 eV, for Mg–La at 2.2 Å, or 4% of its energy of 2.11 eV), and the first at 4 (at worst by 0.12 eV, for Br–Zr at 2 Å, or 7.1% of its energy of -1.67 eV). At 24 test geometries of 12 pairs, a much finer grid, exact integrals on the same density, and dropping fewer nearly dependent functions each moved r²SCAN's repulsion by at most 0.004 eV, and at most 0.7%.", "lab_check": "This sort of pair hasn't been checked against measurements, which we have only for pairs of noble gases. Pairs of noble gases missed our check against 26 curves of 14 pairs, which were fitted to the scattering of fast beams between 1954 and 1974, and mostly come from one review (Leonas, Sov. Phys. Usp. 15, 266 (1973)). At the middles of those curves, from 0.4 to 78 eV, r²SCAN's closest approach is off by a mean 5.4% (the mark was 5%, the signed mean is +3.7% and the worst 13%), CCSD(T)'s by 5.4% and the ZBL formula's by 9.7%. In its changes between pairs, of a mean 0.61 Å, r²SCAN is off by 21% (the mark was a third), with the right sign in 219 of the 222 over 0.1 Å.", "doubts": ["Some of these results are doubtful; see the notes after them."], "free_atoms_in_r²SCAN": {"Be": {"spin": 0, "highest_filled_level_eV": -5.75}, "Zn": {"spin": 0, "highest_filled_level_eV": -6.22}}, "energies_eV": [{"distance_Å": 0.1, "r²SCAN": 8511.4, "LDA": 8508.8, "PBE0": 8511.1, "ωB97M-V": 8512.7, "Hartree–Fock": 8511.4, "MP2": 8512.3, "CCSD(T)": 8511.7, "ZBL": 8561.6, "Kr–C": 8709.2, "Molière": 8316.3}, {"distance_Å": 0.125, "r²SCAN": 5928.8, "LDA": 5925.7, "PBE0": 5928.5, "ωB97M-V": 5930.1, "Hartree–Fock": 5928.9, "MP2": 5930.1, "CCSD(T)": 5929.4, "ZBL": 5961.4, "Kr–C": 6063.1, "Molière": 5800.8}, {"distance_Å": 0.15, "r²SCAN": 4312.1, "LDA": 4309.2, "PBE0": 4312.0, "ωB97M-V": 4313.4, "Hartree–Fock": 4312.0, "MP2": 4313.5, "CCSD(T)": 4312.7, "ZBL": 4356.5, "Kr–C": 4437.2, "Molière": 4251.4}, {"distance_Å": 0.2, "r²SCAN": 2459.4, "LDA": 2457.5, "PBE0": 2459.4, "ωB97M-V": 2460.5, "Hartree–Fock": 2458.1, "MP2": 2460.3, "CCSD(T)": 2459.4, "ZBL": 2554.4, "Kr–C": 2622.2, "Molière": 2523.3}, {"distance_Å": 0.25, "r²SCAN": 1509.4, "LDA": 1508.0, "PBE0": 1509.6, "ωB97M-V": 1510.4, "Hartree–Fock": 1507.6, "MP2": 1510.1, "CCSD(T)": 1509.2, "ZBL": 1623.9, "Kr–C": 1687.9, "Molière": 1640.2}, {"distance_Å": 0.3, "r²SCAN": 986.9, "LDA": 985.5, "PBE0": 987.1, "ωB97M-V": 987.9, "Hartree–Fock": 985.2, "MP2": 987.7, "CCSD(T)": 986.8, "ZBL": 1089.4, "Kr–C": 1148.4, "Molière": 1134.9}, {"distance_Å": 0.35, "r²SCAN": 681.8, "LDA": 680.2, "PBE0": 682.0, "ωB97M-V": 682.9, "Hartree–Fock": 680.7, "MP2": 682.8, "CCSD(T)": 682.0, "ZBL": 760.1, "Kr–C": 812.4, "Molière": 821.5}, {"distance_Å": 0.4, "r²SCAN": 491.6, "LDA": 489.9, "PBE0": 492.0, "ωB97M-V": 493.0, "Hartree–Fock": 491.6, "MP2": 493.2, "CCSD(T)": 492.6, "ZBL": 546.9, "Kr–C": 591.6, "Molière": 615.0}, {"distance_Å": 0.45, "r²SCAN": 364.1, "LDA": 362.3, "PBE0": 364.7, "ωB97M-V": 365.6, "Hartree–Fock": 365.2, "MP2": 366.0, "CCSD(T)": 365.6, "ZBL": 403.3, "Kr–C": 440.7, "Molière": 472.3}, {"distance_Å": 0.5, "r²SCAN": 272.8, "LDA": 270.9, "PBE0": 273.4, "ωB97M-V": 274.2, "Hartree–Fock": 274.7, "MP2": 274.6, "CCSD(T)": 274.6, "ZBL": 303.6, "Kr–C": 334.5, "Molière": 369.8}, {"distance_Å": 0.6, "r²SCAN": 154.9, "LDA": 153.3, "PBE0": 155.5, "ωB97M-V": 156.0, "Hartree–Fock": 156.8, "MP2": 156.0, "CCSD(T)": 156.3, "ZBL": 180.7, "Kr–C": 201.4, "Molière": 236.4}, {"distance_Å": 0.7, "r²SCAN": 90.28, "LDA": 89.06, "PBE0": 90.75, "ωB97M-V": 91.15, "Hartree–Fock": 91.57, "MP2": 91.14, "CCSD(T)": 91.35, "ZBL": 113.2, "Kr–C": 127.1, "Molière": 157.1}, {"distance_Å": 0.8, "r²SCAN": 55.18, "LDA": 54.25, "PBE0": 55.64, "ωB97M-V": 55.99, "Hartree–Fock": 56.26, "MP2": 55.93, "CCSD(T)": 56.13, "ZBL": 73.62, "Kr–C": 83.16, "Molière": 107.1}, {"distance_Å": 0.9, "r²SCAN": 35.6, "LDA": 34.86, "PBE0": 36.05, "ωB97M-V": 36.37, "Hartree–Fock": 36.63, "MP2": 36.33, "CCSD(T)": 36.54, "ZBL": 49.32, "Kr–C": 56.04, "Molière": 74.34}, {"distance_Å": 1.0, "r²SCAN": 24.05, "LDA": 23.46, "PBE0": 24.49, "ωB97M-V": 24.79, "Hartree–Fock": 25.09, "MP2": 24.79, "CCSD(T)": 25.01, "ZBL": 33.82, "Kr–C": 38.66, "Molière": 52.32}, {"distance_Å": 1.1, "r²SCAN": 16.78, "LDA": 16.31, "PBE0": 17.22, "ωB97M-V": 17.51, "Hartree–Fock": 17.85, "MP2": 17.4, "CCSD(T)": 17.76, "ZBL": 23.64, "Kr–C": 27.18, "Molière": 37.21}, {"distance_Å": 1.2, "r²SCAN": 11.76, "LDA": 11.44, "PBE0": 12.26, "ωB97M-V": 12.68, "Hartree–Fock": 13.05, "MP2": 12.36, "CCSD(T)": 12.76, "ZBL": 16.8, "Kr–C": 19.4, "Molière": 26.7}, {"distance_Å": 1.3, "r²SCAN": 8.248, "LDA": 8.001, "PBE0": 8.74, "ωB97M-V": 9.175, "Hartree–Fock": 9.566, "MP2": 8.852, "CCSD(T)": 9.274, "ZBL": 12.11, "Kr–C": 14.02, "Molière": 19.29}, {"distance_Å": 1.4, "r²SCAN": 5.768, "LDA": 5.579, "PBE0": 6.24, "ωB97M-V": 6.695, "Hartree–Fock": 7.023, "MP2": 6.374, "CCSD(T)": 6.796, "ZBL": 8.841, "Kr–C": 10.24, "Molière": 14.02}, {"distance_Å": 1.5, "r²SCAN": 4.015, "LDA": 3.885, "PBE0": 4.466, "ωB97M-V": 4.941, "Hartree–Fock": 5.173, "MP2": 4.635, "CCSD(T)": 5.04, "ZBL": 6.53, "Kr–C": 7.542, "Molière": 10.24}, {"distance_Å": 1.6, "r²SCAN": 2.794, "LDA": 2.718, "PBE0": 3.222, "ωB97M-V": 3.71, "Hartree–Fock": 3.833, "MP2": 3.434, "CCSD(T)": 3.692, "ZBL": 4.875, "Kr–C": 5.593, "Molière": 7.518}, {"distance_Å": 1.8, "r²SCAN": 1.395, "LDA": 1.052, "PBE0": 1.659, "ωB97M-V": 1.871, "Hartree–Fock": 2.207, "MP2": 1.986, "CCSD(T)": 1.879, "ZBL": 2.798, "Kr–C": 3.127, "Molière": 4.095}, {"distance_Å": 2.0, "r²SCAN": 0.489, "LDA": 0.213, "PBE0": 0.7, "ωB97M-V": 0.916, "Hartree–Fock": 1.103, "MP2": 1.103, "CCSD(T)": 0.937, "ZBL": 1.664, "Kr–C": 1.777, "Molière": 2.258}, {"distance_Å": 2.2, "r²SCAN": 0.069, "LDA": -0.167, "PBE0": 0.222, "ωB97M-V": 0.432, "Hartree–Fock": 0.558, "MP2": 0.703, "CCSD(T)": 0.464, "ZBL": 1.02, "Kr–C": 1.023, "Molière": 1.258}, {"distance_Å": 2.4, "r²SCAN": -0.106, "LDA": -0.311, "PBE0": -0.001, "ωB97M-V": 0.191, "Hartree–Fock": 0.317, "MP2": 0.139, "CCSD(T)": 0.176, "ZBL": 0.642, "Kr–C": 0.595, "Molière": 0.707}], "closest_approach": {"about": "The turning point of a head-on collision with that energy in the centre-of-mass frame, by interpolating each method's energies.", "values": [{"energy_eV": 1, "distance_Å": {"r²SCAN": 1.873, "LDA": 1.809, "PBE0": 1.923, "ωB97M-V": 1.976, "Hartree–Fock": 2.028, "MP2": 2.044, "CCSD(T)": 1.981, "ZBL": 2.208, "Kr–C": 2.208, "Molière": 2.279}, "formulas'_errors_in_%_of_r²SCAN's_distance": {"ZBL": 17.9, "Kr–C": 17.9, "Molière": 21.7}, "of_the_methods_but_Hartree–Fock": {"spread_in_%_of_r²SCAN's_distance": 12.6, "against_ZBL": "all stop the atoms closer together"}}, {"energy_eV": 3, "distance_Å": {"r²SCAN": 1.58, "LDA": 1.574, "PBE0": 1.622, "ωB97M-V": 1.665, "Hartree–Fock": 1.69, "MP2": 1.648, "CCSD(T)": 1.663, "ZBL": 1.774, "Kr–C": 1.814, "Molière": 1.904}, "formulas'_errors_in_%_of_r²SCAN's_distance": {"ZBL": 12.3, "Kr–C": 14.8, "Molière": 20.5}, "of_the_methods_but_Hartree–Fock": {"spread_in_%_of_r²SCAN's_distance": 5.8, "against_ZBL": "all stop the atoms closer together"}}, {"energy_eV": 10, "distance_Å": {"r²SCAN": 1.246, "LDA": 1.238, "PBE0": 1.26, "ωB97M-V": 1.273, "Hartree–Fock": 1.286, "MP2": 1.263, "CCSD(T)": 1.276, "ZBL": 1.36, "Kr–C": 1.408, "Molière": 1.508}, "formulas'_errors_in_%_of_r²SCAN's_distance": {"ZBL": 9.2, "Kr–C": 13.0, "Molière": 21.0}, "of_the_methods_but_Hartree–Fock": {"spread_in_%_of_r²SCAN's_distance": 3.1, "against_ZBL": "all stop the atoms closer together"}}, {"energy_eV": 30, "distance_Å": {"r²SCAN": 0.942, "LDA": 0.937, "PBE0": 0.946, "ωB97M-V": 0.949, "Hartree–Fock": 0.951, "MP2": 0.949, "CCSD(T)": 0.951, "ZBL": 1.033, "Kr–C": 1.071, "Molière": 1.165}, "formulas'_errors_in_%_of_r²SCAN's_distance": {"ZBL": 9.6, "Kr–C": 13.7, "Molière": 23.6}, "of_the_methods_but_Hartree–Fock": {"spread_in_%_of_r²SCAN's_distance": 1.5, "against_ZBL": "all stop the atoms closer together"}}, {"energy_eV": 100, "distance_Å": {"r²SCAN": 0.68, "LDA": 0.678, "PBE0": 0.681, "ωB97M-V": 0.682, "Hartree–Fock": 0.683, "MP2": 0.682, "CCSD(T)": 0.682, "ZBL": 0.728, "Kr–C": 0.756, "Molière": 0.818}, "formulas'_errors_in_%_of_r²SCAN's_distance": {"ZBL": 7.0, "Kr–C": 11.1, "Molière": 20.3}, "of_the_methods_but_Hartree–Fock": {"spread_in_%_of_r²SCAN's_distance": 0.7, "against_ZBL": "all stop the atoms closer together"}}, {"energy_eV": 300, "distance_Å": {"r²SCAN": 0.4835, "LDA": 0.4824, "PBE0": 0.4839, "ωB97M-V": 0.4843, "Hartree–Fock": 0.4845, "MP2": 0.4846, "CCSD(T)": 0.4845, "ZBL": 0.502, "Kr–C": 0.521, "Molière": 0.545}, "formulas'_errors_in_%_of_r²SCAN's_distance": {"ZBL": 3.9, "Kr–C": 7.7, "Molière": 12.8}, "of_the_methods_but_Hartree–Fock": {"spread_in_%_of_r²SCAN's_distance": 0.4, "against_ZBL": "all stop the atoms closer together"}}, {"energy_eV": 1000, "distance_Å": {"r²SCAN": 0.2983, "LDA": 0.2982, "PBE0": 0.2984, "ωB97M-V": 0.2985, "Hartree–Fock": 0.2981, "MP2": 0.2984, "CCSD(T)": 0.2983, "ZBL": 0.3115, "Kr–C": 0.3194, "Molière": 0.3189}, "formulas'_errors_in_%_of_r²SCAN's_distance": {"ZBL": 4.4, "Kr–C": 7.1, "Molière": 6.9}, "of_the_methods_but_Hartree–Fock": {"spread_in_%_of_r²SCAN's_distance": 0.1, "against_ZBL": "all stop the atoms closer together"}}, {"energy_eV": 3000, "distance_Å": {"r²SCAN": 0.1813, "LDA": 0.1813, "PBE0": 0.1813, "ωB97M-V": 0.1814, "Hartree–Fock": 0.1813, "MP2": 0.1814, "CCSD(T)": 0.1813, "ZBL": 0.1839, "Kr–C": 0.1862, "Molière": 0.1822}, "formulas'_errors_in_%_of_r²SCAN's_distance": {"ZBL": 1.4, "Kr–C": 2.7, "Molière": 0.5}, "of_the_methods_but_Hartree–Fock": {"spread_in_%_of_r²SCAN's_distance": 0.1, "against_ZBL": "all stop the atoms closer together"}}]}, "momentum_transfer_cross_section": {"about": "The classical scattering integral of 1 − cos θ over the impact area, at that energy in the centre-of-mass frame, by our own quadrature. A calculated curve counts only where it's positive, so the pair's attraction is left out. The nuclear stopping is the energy that the moving atom loses to one at rest, integrated over the impact area, and so is that area times half its loss in a head-on collision. It's for the elements' mean masses, and leaves out electronic stopping.", "values": [{"energy_eV": 100, "area_Å²": {"r²SCAN": 1.79, "LDA": 1.77, "PBE0": 1.79, "ωB97M-V": 1.8, "Hartree–Fock": 1.8, "MP2": 1.8, "CCSD(T)": 1.8, "ZBL": 2.1, "Kr–C": 2.26, "Molière": 2.68}, "formulas'_errors_in_%_of_r²SCAN's_area": {"ZBL": 17.3, "Kr–C": 26.5, "Molière": 50.0}, "nuclear_stopping": {"Be on Zn": {"energy_in_the_laboratory_eV": 114, "eV_Å²": {"r²SCAN": 43.3, "ZBL": 50.9}}, "Zn on Be": {"energy_in_the_laboratory_eV": 825, "eV_Å²": {"r²SCAN": 314.0, "ZBL": 369.0}}}}, {"energy_eV": 300, "area_Å²": {"r²SCAN": 0.948, "LDA": 0.943, "PBE0": 0.949, "ωB97M-V": 0.95, "Hartree–Fock": 0.952, "MP2": 0.951, "CCSD(T)": 0.952, "ZBL": 1.05, "Kr–C": 1.13, "Molière": 1.29}, "formulas'_errors_in_%_of_r²SCAN's_area": {"ZBL": 10.4, "Kr–C": 18.9, "Molière": 35.7}, "nuclear_stopping": {"Be on Zn": {"energy_in_the_laboratory_eV": 341, "eV_Å²": {"r²SCAN": 68.9, "ZBL": 76.0}}, "Zn on Be": {"energy_in_the_laboratory_eV": 2476, "eV_Å²": {"r²SCAN": 500.0, "ZBL": 552.0}}}}, {"energy_eV": 1000, "area_Å²": {"r²SCAN": 0.396, "LDA": 0.395, "PBE0": 0.396, "ωB97M-V": 0.397, "Hartree–Fock": 0.396, "MP2": 0.397, "CCSD(T)": 0.397, "ZBL": 0.431, "Kr–C": 0.459, "Molière": 0.479}, "formulas'_errors_in_%_of_r²SCAN's_area": {"ZBL": 8.7, "Kr–C": 15.7, "Molière": 20.8}, "nuclear_stopping": {"Be on Zn": {"energy_in_the_laboratory_eV": 1138, "eV_Å²": {"r²SCAN": 96.0, "ZBL": 104.0}}, "Zn on Be": {"energy_in_the_laboratory_eV": 8255, "eV_Å²": {"r²SCAN": 697.0, "ZBL": 758.0}}}}, {"energy_eV": 3000, "area_Å²": {"r²SCAN": 0.156, "LDA": 0.156, "PBE0": 0.156, "ωB97M-V": 0.156, "Hartree–Fock": 0.156, "MP2": 0.156, "CCSD(T)": 0.156, "ZBL": 0.166, "Kr–C": 0.172, "Molière": 0.169}, "formulas'_errors_in_%_of_r²SCAN's_area": {"ZBL": 6.0, "Kr–C": 10.2, "Molière": 8.0}, "nuclear_stopping": {"Be on Zn": {"energy_in_the_laboratory_eV": 3414, "eV_Å²": {"r²SCAN": 113.0, "ZBL": 120.0}}, "Zn on Be": {"energy_in_the_laboratory_eV": 24764, "eV_Å²": {"r²SCAN": 823.0, "ZBL": 873.0}}}}]}, "electronic_states": {"about": "In r²SCAN. The screening is the energy as a share of the bare nuclei's repulsion. The spin is the excess of electrons with one spin over those with the other, or 2S. Where S² is well over S(S + 1), the determinant mixes several spin states, and its spin needn't be the true ground state's. Other methods' spins are given where their lowest configuration's differs. A dipole is positive if the second atom's end is. The next configuration's energy is over the lowest's, and is given only where one that was run lies within 1 eV. It has to differ in its numbers of σ, π, δ or φ electrons, or of doubly filled orbitals.", "values": [{"distance_Å": 0.1, "screening": 0.493, "electrons": "16 σ, 14 π, 4 δ", "spin": 2, "S²": 2.01, "highest_filled_level_eV": -6.41, "dipole_D": -1.25, "starts_tried": 9}, {"distance_Å": 0.125, "screening": 0.429, "electrons": "16 σ, 14 π, 4 δ", "spin": 2, "S²": 2.01, "highest_filled_level_eV": -6.42, "dipole_D": -1.03, "starts_tried": 10}, {"distance_Å": 0.15, "screening": 0.374, "electrons": "16 σ, 14 π, 4 δ", "spin": 2, "S²": 2.01, "highest_filled_level_eV": -6.5, "dipole_D": -0.91, "starts_tried": 10}, {"distance_Å": 0.2, "screening": 0.285, "electrons": "16 σ, 14 π, 4 δ", "spin": 2, "S²": 2.02, "highest_filled_level_eV": -6.66, "dipole_D": -1.0, "starts_tried": 10}, {"distance_Å": 0.25, "screening": 0.218, "electrons": "16 σ, 14 π, 4 δ", "spin": 2, "S²": 2.02, "highest_filled_level_eV": -6.55, "dipole_D": -1.3, "starts_tried": 10}, {"distance_Å": 0.3, "screening": 0.171, "electrons": "16 σ, 14 π, 4 δ", "spin": 2, "S²": 2.02, "highest_filled_level_eV": -6.53, "dipole_D": -1.62, "starts_tried": 10}, {"distance_Å": 0.35, "screening": 0.138, "electrons": "16 σ, 14 π, 4 δ", "spin": 2, "S²": 2.01, "highest_filled_level_eV": -6.44, "dipole_D": -1.94, "starts_tried": 10}, {"distance_Å": 0.4, "screening": 0.114, "electrons": "16 σ, 14 π, 4 δ", "spin": 2, "S²": 2.01, "highest_filled_level_eV": -6.32, "dipole_D": -2.27, "starts_tried": 10}, {"distance_Å": 0.45, "screening": 0.0948, "electrons": "16 σ, 14 π, 4 δ", "spin": 2, "S²": 2.01, "highest_filled_level_eV": -6.21, "dipole_D": -2.64, "starts_tried": 10}, {"distance_Å": 0.5, "screening": 0.0789, "electrons": "16 σ, 14 π, 4 δ", "spin": 2, "S²": 2.01, "highest_filled_level_eV": -6.14, "dipole_D": -2.92, "starts_tried": 10}, {"distance_Å": 0.6, "screening": 0.0538, "electrons": "16 σ, 14 π, 4 δ", "spin": 2, "S²": 2.02, "highest_filled_level_eV": -5.7, "dipole_D": -2.34, "starts_tried": 13}, {"distance_Å": 0.7, "screening": 0.0366, "electrons": "16 σ, 14 π, 4 δ", "spin": 2, "S²": 2.02, "highest_filled_level_eV": -5.28, "dipole_D": -1.21, "starts_tried": 11}, {"distance_Å": 0.8, "screening": 0.0255, "electrons": "16 σ, 14 π, 4 δ", "spin": 2, "S²": 2.02, "highest_filled_level_eV": -5.05, "dipole_D": -0.66, "next_configuration_eV": 0.62, "starts_tried": 11}, {"distance_Å": 0.9, "screening": 0.0185, "electrons": "16 σ, 14 π, 4 δ", "spin": 2, "S²": 2.02, "highest_filled_level_eV": -4.88, "dipole_D": -0.45, "next_configuration_eV": 0.39, "starts_tried": 11}, {"distance_Å": 1.0, "screening": 0.0139, "electrons": "16 σ, 14 π, 4 δ", "spin": 2, "S²": 2.02, "highest_filled_level_eV": -4.72, "dipole_D": -0.38, "next_configuration_eV": 0.19, "starts_tried": 11}, {"distance_Å": 1.1, "screening": 0.0107, "electrons": "17 σ, 13 π, 4 δ", "spin": 2, "S²": 2.01, "highest_filled_level_eV": -4.79, "dipole_D": 0.68, "next_configuration_eV": 0.01, "starts_tried": 12}, {"distance_Å": 1.2, "screening": 0.00816, "electrons": "17 σ, 13 π, 4 δ", "spin": 2, "S²": 2.01, "highest_filled_level_eV": -4.72, "dipole_D": 0.78, "next_configuration_eV": 0.23, "starts_tried": 13}, {"distance_Å": 1.3, "screening": 0.00621, "electrons": "17 σ, 13 π, 4 δ", "spin": 2, "S²": 2.01, "highest_filled_level_eV": -4.53, "dipole_D": 0.84, "next_configuration_eV": 0.45, "starts_tried": 13}, {"distance_Å": 1.4, "screening": 0.00467, "electrons": "17 σ, 13 π, 4 δ", "spin": 2, "S²": 2.02, "highest_filled_level_eV": -4.35, "dipole_D": 0.85, "next_configuration_eV": 0.68, "starts_tried": 12}, {"distance_Å": 1.5, "screening": 0.00349, "electrons": "17 σ, 13 π, 4 δ", "spin": 2, "S²": 2.02, "highest_filled_level_eV": -4.19, "dipole_D": 0.85, "next_configuration_eV": 0.68, "starts_tried": 12}, {"distance_Å": 1.6, "screening": 0.00259, "electrons": "17 σ, 13 π, 4 δ", "spin": 2, "S²": 2.02, "highest_filled_level_eV": -4.05, "dipole_D": 0.85, "spin_in_other_methods": {"ωB97M-V": 0, "CCSD(T)": 0}, "next_configuration_eV": 0.42, "starts_tried": 12}, {"distance_Å": 1.8, "screening": 0.00145, "electrons": "18 σ, 12 π, 4 δ", "spin": 0, "S²": 0.34, "highest_filled_level_eV": -4.2, "dipole_D": 0.45, "spin_in_other_methods": {"Hartree–Fock": 2}, "next_configuration_eV": 0.02, "starts_tried": 12}, {"distance_Å": 2.0, "screening": 0.000566, "electrons": "18 σ, 12 π, 4 δ", "spin": 0, "S²": 0.3, "highest_filled_level_eV": -4.33, "dipole_D": 0.42, "next_configuration_eV": 0.41, "starts_tried": 11}, {"distance_Å": 2.2, "screening": 8.83e-05, "electrons": "18 σ, 12 π, 4 δ", "spin": 0, "S²": 0.21, "highest_filled_level_eV": -4.48, "dipole_D": 0.41, "next_configuration_eV": 0.76, "starts_tried": 8}, {"distance_Å": 2.4, "screening": -0.000147, "electrons": "18 σ, 12 π, 4 δ", "spin": 0, "S²": 0.06, "highest_filled_level_eV": -4.66, "dipole_D": 0.41, "starts_tried": 8}]}, "convergence_with_the_basis": [{"distance_Å": 0.2, "r²SCAN_eV": {"double_zeta": 2468.0, "triple_zeta": 2459.4, "quadruple_zeta": 2458.7}, "triple_over_quadruple_in_%": 0.0}, {"distance_Å": 0.5, "r²SCAN_eV": {"double_zeta": 275.3, "triple_zeta": 272.8, "quadruple_zeta": 272.6}, "triple_over_quadruple_in_%": 0.1}, {"distance_Å": 0.9, "r²SCAN_eV": {"double_zeta": 36.08, "triple_zeta": 35.6, "quadruple_zeta": 35.55}, "triple_over_quadruple_in_%": 0.1}, {"distance_Å": 1.6, "r²SCAN_eV": {"double_zeta": 2.868, "triple_zeta": 2.794, "quadruple_zeta": 2.783}, "triple_over_quadruple_in_%": 0.4}], "against_VASP": {"about": "How close VASP's PAW files can come. These are other runs than those above: r²SCAN without spin and with Fermi smearing of 0.3 eV, for the pair and its atoms, so that both codes treat spin and occupations alike. The values are free energies. VASP had its PBE-made files, a cubic box of 11 Å and the stated cutoff. Its error is against PySCF with all electrons, and includes those of its frozen cores, its overlapping spheres, its cutoff and its box, and that of PySCF's basis. The box's reached 3.5% in tests with Cs, at 3 eV. VASP's error is given as a percentage only where the all-electron repulsion is over 3 eV. A null is a run that didn't converge or finish, as VASP's may not where its spheres overlap far.", "values": [{"distance_Å": 0.6, "all_electrons_eV": 155.3, "VASP_eV": {"Be and Zn at 400 eV": 112.7, "Be_sv and Zn at 400 eV": 226.3, "Be_sv_GW and Zn_sv_GW at 900 eV": 229.4}, "error_in_%": {"Be and Zn at 400 eV": -27.4, "Be_sv and Zn at 400 eV": 45.7, "Be_sv_GW and Zn_sv_GW at 900 eV": 47.8}}, {"distance_Å": 0.7, "all_electrons_eV": 90.51, "VASP_eV": {"Be and Zn at 400 eV": 70.94, "Be_sv and Zn at 400 eV": 131.6, "Be_sv_GW and Zn_sv_GW at 900 eV": 122.4}, "error_in_%": {"Be and Zn at 400 eV": -21.6, "Be_sv and Zn at 400 eV": 45.4, "Be_sv_GW and Zn_sv_GW at 900 eV": 35.2}}, {"distance_Å": 0.8, "all_electrons_eV": 55.33, "VASP_eV": {"Be and Zn at 400 eV": 47.11, "Be_sv and Zn at 400 eV": 76.18, "Be_sv_GW and Zn_sv_GW at 900 eV": 68.47}, "error_in_%": {"Be and Zn at 400 eV": -14.9, "Be_sv and Zn at 400 eV": 37.7, "Be_sv_GW and Zn_sv_GW at 900 eV": 23.7}}, {"distance_Å": 0.9, "all_electrons_eV": 35.68, "VASP_eV": {"Be and Zn at 400 eV": 32.82, "Be_sv and Zn at 400 eV": 44.41, "Be_sv_GW and Zn_sv_GW at 900 eV": 40.58}, "error_in_%": {"Be and Zn at 400 eV": -8.0, "Be_sv and Zn at 400 eV": 24.5, "Be_sv_GW and Zn_sv_GW at 900 eV": 13.7}}, {"distance_Å": 1.0, "all_electrons_eV": 24.06, "VASP_eV": {"Be and Zn at 400 eV": 23.56, "Be_sv and Zn at 400 eV": 27.14, "Be_sv_GW and Zn_sv_GW at 900 eV": 25.71}, "error_in_%": {"Be and Zn at 400 eV": -2.1, "Be_sv and Zn at 400 eV": 12.8, "Be_sv_GW and Zn_sv_GW at 900 eV": 6.9}}, {"distance_Å": 1.1, "all_electrons_eV": 16.71, "VASP_eV": {"Be and Zn at 400 eV": 17.06, "Be_sv and Zn at 400 eV": 17.81, "Be_sv_GW and Zn_sv_GW at 900 eV": 17.34}, "error_in_%": {"Be and Zn at 400 eV": 2.1, "Be_sv and Zn at 400 eV": 6.5, "Be_sv_GW and Zn_sv_GW at 900 eV": 3.7}}, {"distance_Å": 1.2, "all_electrons_eV": 11.79, "VASP_eV": {"Be and Zn at 400 eV": 12.25, "Be_sv and Zn at 400 eV": 12.35, "Be_sv_GW and Zn_sv_GW at 900 eV": 12.08}, "error_in_%": {"Be and Zn at 400 eV": 3.9, "Be_sv and Zn at 400 eV": 4.8, "Be_sv_GW and Zn_sv_GW at 900 eV": 2.5}}, {"distance_Å": 1.3, "all_electrons_eV": 8.342, "VASP_eV": {"Be and Zn at 400 eV": 8.67, "Be_sv and Zn at 400 eV": 8.741, "Be_sv_GW and Zn_sv_GW at 900 eV": 8.474}, "error_in_%": {"Be and Zn at 400 eV": 3.9, "Be_sv and Zn at 400 eV": 4.8, "Be_sv_GW and Zn_sv_GW at 900 eV": 1.6}}, {"distance_Å": 1.4, "all_electrons_eV": 5.878, "VASP_eV": {"Be and Zn at 400 eV": 6.059, "Be_sv and Zn at 400 eV": 6.144, "Be_sv_GW and Zn_sv_GW at 900 eV": 5.934}, "error_in_%": {"Be and Zn at 400 eV": 3.1, "Be_sv and Zn at 400 eV": 4.5, "Be_sv_GW and Zn_sv_GW at 900 eV": 0.9}}, {"distance_Å": 1.5, "all_electrons_eV": 4.097, "VASP_eV": {"Be and Zn at 400 eV": 4.187, "Be_sv and Zn at 400 eV": 4.234, "Be_sv_GW and Zn_sv_GW at 900 eV": 4.121}, "error_in_%": {"Be and Zn at 400 eV": 2.2, "Be_sv and Zn at 400 eV": 3.3, "Be_sv_GW and Zn_sv_GW at 900 eV": 0.6}}, {"distance_Å": 1.6, "all_electrons_eV": 2.806, "VASP_eV": {"Be and Zn at 400 eV": 2.848, "Be_sv and Zn at 400 eV": 2.869, "Be_sv_GW and Zn_sv_GW at 900 eV": 2.817}}, {"distance_Å": 1.8, "all_electrons_eV": 1.203, "VASP_eV": {"Be and Zn at 400 eV": 1.211, "Be_sv and Zn at 400 eV": 1.215, "Be_sv_GW and Zn_sv_GW at 900 eV": 1.208}}]}, "notes_on_the_results": {"doubts": ["At 2.2 Å a coupled-cluster amplitude is over 0.25, so one determinant describes the pair poorly, and MP2 and CCSD(T) are less sure there."]}, "run_times": ["a free atom's levels in PySCF, in r²SCAN and then Hartree–Fock, to choose its frozen core, 2 runs (1 atoms): 2 to 3 s each on 16 vCPUs (AMD EPYC).", "all-electron runs of a free atom in PySCF: a search of its configurations in r²SCAN, and then LDA, PBE0, ωB97M-V, Hartree–Fock, MP2 and CCSD(T), 2 runs (1 atoms): 8 to 52 s each on 16 vCPUs (AMD EPYC).", "all-electron runs of the pair at each distance in PySCF: a search of its configurations in r²SCAN, and then LDA, PBE0, ωB97M-V, Hartree–Fock, MP2 and CCSD(T) (2 atoms): 3,277 s on 16 vCPUs (AMD EPYC).", "a search of the pair's configurations, in all-electron Hartree–Fock in PySCF (2 atoms): 176 s on 16 vCPUs (AMD EPYC).", "all-electron r²SCAN single points without spin in PySCF, of the pair and its atoms (2 atoms): 33 s on 16 vCPUs (AMD EPYC)."]}